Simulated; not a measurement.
{"formula": "CuAu8Al2", "space_group": "P-1", "property": "relaxed structure and formation energy", "method": {"name": "r²SCAN", "program": "our DFT code", "known_error": "On alloys and other crystals with few anions or none in our tests, it missed measured formation enthalpies by 0.05 eV per atom and volumes by 1.5% on average. Its competing phases and elements may have used any of our builds. Put on one zero, their energies agreed within 0.13 meV per atom in nine of ten, but about one magnetic run in fifty ended in another state."}, "notes": ["A learned potential took the relaxation's first steps, and DFT finished it. No distortion of lower symmetry was looked for, except any that an order of spins or orbitals brings, so the crystal may be unstable against one.", "The values with spin–orbit coupling rest on a further run, with no atom moved. All the others leave it out. In our tests on six compounds, our DFT code and VASP differed by 0.01 eV per atom on average in the coupling's effect on the formation energy.", "The hull is built from a list of measured and predicted phases of these elements, in the same method. Most of those were relaxed by a learned potential and then loosely by DFT, which in a few left the potential's cell as it was.", "In our tests the cohesive energies of 22 transition metals missed by 0.4 eV per atom on average, and a compound carries its elements' errors in proportion.", "The states at the Fermi level are averaged over about 0.1 eV.", "A label such as Au1 counts that element's sites, in the structure's order.", "The formation energy is relative to fcc Cu, fcc Au and fcc Al.", "Our list of phases has no other structure of this formula, so none was compared."], "structure": {"cell": {"a": 4.827, "b": 5.98, "c": 7.419, "alpha": 109.3, "beta": 108.28, "gamma": 95.88}, "sites": [["Cu", "1a", 0, 0, 0], ["Au", "2i", 0.1747, 0.9552, 0.373], ["Au", "2i", 0.2175, 0.436, 0.33], ["Au", "2i", 0.2919, 0.6452, 0.0403], ["Au", "2i", 0.3707, 0.8654, 0.767], ["Al", "2i", 0.2616, 0.3753, 0.6727]], "relaxed_in": "r²SCAN", "before_relaxation": {"source": "a calculated one from the Alexandria database", "space_group": "P-1", "cell": {"a": 5.022, "b": 5.696, "c": 7.581, "alpha": 106.75, "beta": 109.14, "gamma": 94.76}, "sites": [["Cu", "1a", 0, 0, 0], ["Au", "2i", 0.1851, 0.946, 0.3738], ["Au", "2i", 0.2239, 0.4326, 0.3337], ["Au", "2i", 0.28, 0.6297, 0.0286], ["Au", "2i", 0.362, 0.8787, 0.7683], ["Al", "2i", 0.2704, 0.3652, 0.6761]]}}, "values": {"formation_energy_eV_per_atom": -0.172, "energy_above_hull_meV_per_atom": 31, "cohesive_energy_eV_per_atom": 3.67, "band_gap_eV": 0.0, "states_at_fermi_level_per_eV_per_atom": 0.26, "unenhanced_sommerfeld_coefficient_mJ_per_K2_per_mol_of_atoms": 0.62, "density_g_per_cm3": 15.06, "volume_Å3_per_atom": 16.98, "magnetic_order": "none", "formation_energy_with_spin_orbit_eV_per_atom": -0.182, "band_gap_with_spin_orbit_eV": 0.0, "states_at_fermi_level_with_spin_orbit_per_eV_per_atom": 0.27, "dimensions_of_bonding": 3, "is_polar": false, "nearest_neighbours_Å": {"Au–Al": 2.56, "Cu–Au": 2.71}, "neighbours": {"Cu": "10 Au at 2.71 to 2.86 Å", "Au1": "2 Al at 2.59 and 2.63 Å, 1 Cu at 2.74 Å and 8 Au at 2.81 to 3.05 Å", "Au2": "3 Al (1 at 2.63, 1 at 2.66 and 1 at 2.67 Å), 1 Cu at 2.74 Å and 8 Au at 2.89 to 3.20 Å", "Au3": "2 Al at 2.56 and 2.62 Å, 1 Cu at 2.71 Å and 7 Au at 2.81 to 2.93 Å", "Au4": "1 Al at 2.73 Å, 9 Au at 2.84 to 3.20 Å and 2 Cu at 2.85 and 2.86 Å", "Al": "8 Au at 2.56 to 2.73 Å"}, "shortest_distances_of_other_pairs_Å": {"Al–Al": 3.8}, "lowest_mixture_of_other_formulas": [{"formula": "Cu2Au6Al", "space_group": "Fmmm", "share_of_atoms": 0.409, "formation_energy_eV_per_atom": -0.151, "structure_is_by_analogy": true}, {"formula": "Au4Al", "space_group": "P2_13", "share_of_atoms": 0.341, "formation_energy_eV_per_atom": -0.212, "structure_is_from": "the Materials Project"}, {"formula": "Au8Al3", "space_group": "R-3c", "share_of_atoms": 0.25, "formation_energy_eV_per_atom": -0.274, "structure_is_from": "the Materials Project"}], "energy_above_that_mixture_meV_per_atom": 31}, "notes_on_the_results": {"notes": ["No lower state came from starting with parallel spins."]}, "run_times": {"relaxation_and_ground_state": ["The learned potential PET-MAD, first guess at the structure, which DFT may not use (11 atoms): 17 s on 4 vCPUs (AMD EPYC).", "Our DFT code, r²SCAN single point (11 atoms, 48 k-points, spin-polarised): 18 s on 4 vCPUs (AMD EPYC).", "Our DFT code, r²SCAN single point, 4 runs (11 atoms): from 9 s (200 k-points, light settings) to 47 s (560 k-points) on 16 vCPUs (AMD EPYC), summing to 98 s.", "Our DFT code, r²SCAN relaxation, 2 runs (11 atoms): 27 s (225 k-points, 6 steps) and 48 s (560 k-points, 5 steps) on 16 vCPUs (AMD EPYC).", "Our DFT code, r²SCAN single point with band energies (11 atoms, 240 k-points, bands at 664 k-points): 37 s on 16 vCPUs (AMD EPYC).", "Our DFT code, r²SCAN single point with density of states (11 atoms, 96 k-points, 768-point k-mesh for the density of states): 18 s on 16 vCPUs (AMD EPYC).", "Our DFT code, r²SCAN+SOC single point with density of states (11 atoms, 96 k-points, 768-point k-mesh for the density of states): 70 s on 16 vCPUs (AMD EPYC).", "Together these used 82 vCPU-minutes."]}}